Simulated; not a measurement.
{"formula": "NaGdRhH6", "space_group": "F-43m", "property": "relaxed structure and formation energy", "method": {"name": "r²SCAN", "program": "dft", "known_error": "On compounds other than oxides and halides in our tests, it missed measured formation enthalpies by 0.06 eV per atom and volumes by 1.6% on average. Its competing phases and elements may have used any of our builds. Put on one zero, their energies agreed within 0.13 meV per atom in nine of ten, but about one magnetic run in fifty ended in another state."}, "notes": ["A learned potential took the relaxation's first steps, and DFT finished it. No distortion of lower symmetry was looked for, except any that an order of spins or orbitals brings, so the crystal may be unstable against one.", "The hull is built from a list of measured and predicted phases of these elements, in the same method. Most of those were relaxed by a learned potential and then loosely by DFT, which in a few left the potential's cell as it was.", "In our tests the cohesive energies of 22 transition metals missed by 0.4 eV per atom on average, and a compound carries its elements' errors in proportion.", "The states at the Fermi level are averaged over about 0.1 eV.", "The formation energy leaves out zero-point energy, which matters with so much hydrogen.", "The formation energy is relative to bcc Na, ferromagnetic hcp Gd, fcc Rh and H₂ molecules.", "Our list of phases has no other structure of this formula, so none was compared.", "r²SCAN can choose the wrong magnetic order in a metal."], "caution": "Some of these results are doubtful; see the notes after them.", "structure": {"cell": {"a": 7.068}, "sites": [["Na", "4a", 0, 0, 0], ["Gd", "4b", 0.5, 0.5, 0.5], ["Rh", "4c", 0.25, 0.25, 0.25], ["H", "24g", 0.01, 0.25, 0.25]], "relaxed_in": "r²SCAN", "before_relaxation": {"source": "a calculated one, made by putting other elements into a structure from the Materials Project or the Crystallography Open Database and relaxing it with the learned potential PET-OMat", "space_group": "F-43m", "cell": {"a": 7.143}, "sites": [["Na", "4a", 0, 0, 0], ["Gd", "4b", 0.5, 0.5, 0.5], ["Rh", "4c", 0.25, 0.25, 0.25], ["H", "24g", 0.0114, 0.25, 0.25]]}}, "values": {"formation_energy_eV_per_atom": -0.513, "energy_above_hull_meV_per_atom": 2, "cohesive_energy_eV_per_atom": 3.24, "band_gap_eV": 0.0, "states_at_fermi_level_per_eV_per_atom": 0.18, "unenhanced_sommerfeld_coefficient_mJ_per_K2_per_mol_of_atoms": 0.41, "density_g_per_cm3": 5.44, "volume_Å3_per_atom": 9.81, "magnetic_order": "antiferromagnetic", "kind_of_order_is_decided_in_this_method": false, "net_moment_μB_per_formula_unit": 0.0, "dimensions_of_bonding": 3, "is_polar": false, "nearest_neighbours_Å": {"Rh–H": 1.7, "Gd–H": 2.5, "Na–H": 2.5}, "neighbours": {"Na": "12 H at 2.50 Å [NaH₁₂ cuboctahedron]", "Gd": "12 H at 2.50 Å and 4 Rh at 3.06 Å [GdH₁₂ cuboctahedron]", "Rh": "6 H at 1.70 Å, 4 Na at 3.06 Å and 4 Gd at 3.06 Å [RhH₆ octahedron]", "H": "1 Rh at 1.70 Å, 2 Na at 2.50 Å and 2 Gd at 2.50 Å"}, "shortest_distances_of_other_pairs_Å": {"Na–Gd": 3.53}, "lowest_mixture_of_other_formulas": [{"formula": "GdRhH5", "space_group": "Immm", "share_of_atoms": 0.389, "formation_energy_eV_per_atom": -0.514, "structure_is_by_analogy": true}, {"formula": "Na3RhH6", "space_group": "Pnma", "share_of_atoms": 0.37, "formation_energy_eV_per_atom": -0.415, "structure_is_from": "the Materials Project"}, {"formula": "GdH3", "space_group": "P-3c1", "share_of_atoms": 0.148, "formation_energy_eV_per_atom": -0.674, "structure_is_from": "the Materials Project"}, {"formula": "GdRhH3", "space_group": "Cmcm", "share_of_atoms": 0.093, "formation_energy_eV_per_atom": -0.66, "structure_is_from": "OQMD"}], "energy_above_that_mixture_meV_per_atom": 2}, "notes_on_the_results": {"notes": ["Through its 12 H, Na shares faces with 6 Gd and 4 Rh, and corners with 12 Na. Through its 12 H, Gd shares faces with 6 Na and 4 Rh, and corners with 12 Gd. Through its 6 H, Rh shares faces with 4 Na and 4 Gd.", "The magnetic order is undecided, since the lowest states are too close to rank with confidence.", "Its electrons could fill whole bands, but these overlap the next by at least 1.38 eV."]}, "run_times": {"relaxation_and_ground_state": ["r²SCAN single point, 6 runs (spin-polarised): from 7 s (9 atoms, 5×5×5 k-mesh) to 30 s (18 atoms, 216 k-points, light settings) on 4 vCPUs (Intel Xeon), summing to 82 s.", "r²SCAN single point, 3 runs (spin-polarised): from 14 s (18 atoms, 256 k-points, light settings) to 25 s (36 atoms, 128 k-points, light settings) on 16 vCPUs (Intel Xeon), summing to 62 s.", "r²SCAN relaxation (9 atoms, 432 k-points, spin-polarised, 6 steps): 25 s on 4 vCPUs (Intel Xeon).", "r²SCAN single point with band energies (18 atoms, 512 k-points, bands at 144 k-points, spin-polarised): 41 s on 16 vCPUs (Intel Xeon).", "Together these used 35 vCPU-minutes."]}}